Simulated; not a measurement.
{"formula": "Ag3Ti3S8", "space_group": "R-3m", "property": "electric field gradients and quadrupole couplings", "method": {"name": "r²SCAN", "program": "dft", "known_error": "In our tests on 74 crystals, 83 quadrupole couplings of various elements lay typically 10% from the measured ones, and within 25% four times in five, though small ones can be far off."}, "notes": ["The gradients are for atoms at rest. Vzz is the tensor's principal value of largest size. A coupling is the size of eQVzz/h, for the isotope's tabulated quadrupole moment Q (Stone, IAEA, INDC(NDS)-0833, 2021). A site's number counts its element's sites in the structure's order."], "structure": {"cell": {"a": 7.186, "c": 18.863}, "sites": [["Ag", "3a", 0, 0, 0], ["Ag", "6c", 0, 0, 0.371], ["Ti", "9d", 0.5, 0, 0.5], ["S", "6c", 0, 0, 0.2394], ["S", "18h", 0.1544, 0.8456, 0.0948]], "relaxed_in": "r²SCAN", "starting_structure": "a calculated one from the Alexandria database"}, "values": {"sites": {"Ag1": {"Vzz_1e21_V_per_m2": -3.37, "asymmetry": 0.0}, "Ag2": {"Vzz_1e21_V_per_m2": -2.33, "asymmetry": 0.0}, "Ti": {"Vzz_1e21_V_per_m2": 3.24, "asymmetry": 0.21, "Vzz_axis": "towards a neighbouring S", "isotope": "49Ti", "quadrupole_coupling_size_MHz": 19.3, "highest_NQR_line_MHz": 4.13}, "S1": {"Vzz_1e21_V_per_m2": 1.75, "asymmetry": 0.0, "isotope": "33S", "quadrupole_coupling_size_MHz": 2.94, "highest_NQR_line_MHz": 1.47}, "S2": {"Vzz_1e21_V_per_m2": 3.31, "asymmetry": 0.8, "isotope": "33S", "quadrupole_coupling_size_MHz": 5.56, "highest_NQR_line_MHz": 3.06}}}, "ground_state": {"method": "r²SCAN", "program": "dft", "energy_above_hull_meV_per_atom": 35, "magnetic_order": "none"}, "notes_on_the_results": {"notes": ["At Ag1, Ag2, S1 and S2, a coarser mesh of k-points may change the gradient by up to a quarter, or by 0.04 × 10²¹ V/m² where it is small."]}, "run_times": {"this_property": ["r²SCAN single point with electric field gradients (14 atoms, 9×9×9 k-mesh): 11 s on 16 vCPUs (AMD EPYC).", "r²SCAN single point with electric field gradients (14 atoms, 7×7×7 k-mesh): 22 s on 4 vCPUs (AMD EPYC).", "Together these used 4.4 vCPU-minutes."]}}